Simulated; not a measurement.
{"formula": "HgCrIrO6", "space_group": "C2", "property": "magnetic ground state among collinear orders", "method": {"name": "r²SCAN", "program": "The DFT code, and the DFT code for spin–orbit coupling, in r²SCAN's locally collinear form", "known_error": "On oxides and halides that come out as metals without a U in our tests, it told rightly whether a magnet has a net moment or is an antiferromagnet in 25 of 44, and gave moments to 32 of 38 that have no magnetic order. Its competing phases and elements may have used any of our builds. Put on one zero, their energies agreed within 0.13 meV per atom in nine of ten, but about one magnetic run in fifty ended in another state."}, "notes": ["The moments are spins alone, and a site's is that within a sphere whose radius is about 0.4 of its atom's shortest bond. That holds only a third to three quarters of a 4d or 5d ion's spin.", "A label such as O3 counts that element's sites, in the structure's order.", "The values with spin–orbit coupling rest on a further run, with no atom moved and the spins started along c. All the others leave it out.", "Plain r²SCAN's moments in the antiferromagnetic metals that we tested were about right where the measured ones are large, but 1 to 2 μB too high where those are about 2 μB or less. Plain r²SCAN also gives moments, small or large, to many metals that have no magnetic order.", "Without a U, r²SCAN can turn an insulating oxide or halide with moments into a metal.", "The magnetic orders were compared without spin–orbit coupling, which is strong on Ir, and can change which is lowest."], "caution": "Some of these results are doubtful; see the notes after them.", "values": {"magnetic_order": "antiferromagnetic", "kind_of_order_is_decided_in_this_method": true, "net_moment_μB_per_formula_unit": 0.0, "site_moments_μB": {"Cr": [1.66, -1.66], "Ir": [0.79, -0.79], "O3": [0.21, -0.21], "O2": [0.22, -0.22]}, "with_spin_orbit": {"sizes_of_spin_moments_μB": {"Cr": 1.67, "Ir": 0.73, "O": {"from": 0.02, "to": 0.21}}}, "without_it_on_the_same_k_points": {"sizes_of_spin_moments_μB": {"Cr": 1.67, "Ir": 0.8, "O": {"from": 0.02, "to": 0.23}}}, "list_of_orders": [{"order": "the ground state's order (spins opposed in 2/3 of the Cr–Ir pairs at 2.94 Å and all of the Cr–Cr pairs at 4.79 Å)", "energy_meV_per_magnetic_atom": -54}, {"order": "spins opposed in 2/3 of the Cr–Ir pairs at 2.94 Å and none of the Cr–Cr pairs at 4.79 Å", "energy_meV_per_magnetic_atom": -45}, {"order": "spins opposed in all of the Cr–Ir pairs at 2.94 Å and all of the Cr–Cr pairs at 4.79 Å", "energy_meV_per_magnetic_atom": -18.2}, {"order": "parallel spins", "energy_meV_per_magnetic_atom": 0}]}, "structure": {"cell": {"a": 5.04, "b": 8.968, "c": 4.832, "beta": 94.31}, "sites": [["Hg", "2a", 0, 0, 0], ["Cr", "2b", 0, 0.6648, 0.5], ["Ir", "2b", 0, 0.3333, 0.5], ["O", "4c", 0.1377, 0.5017, 0.7225], ["O", "4c", 0.2004, 0.8105, 0.713], ["O", "4c", 0.2075, 0.1867, 0.7116]], "relaxed_in": "r²SCAN", "starting_structure": "a calculated one from the Alexandria database"}, "ground_state": {"method": "r²SCAN", "program": "The DFT code, and the DFT code for spin–orbit coupling, in r²SCAN's locally collinear form", "energy_above_hull_meV_per_atom": 130}, "notes_on_the_results": {"notes": ["By their coarse meshes of k-points, the list's energies can be several meV off.", "The crystal's relaxation began in space group P312 with 9 atoms in the primitive cell, and didn't keep that symmetry.", "Spins are opposed in all of the Cr–Ir pairs at 2.94 Å and in none at 2.97 Å.", "This is the lowest state found from 18 collinear starts. The list's distances and energies, per Cr or Ir atom, are from rougher runs with fewer k-points, on the structure relaxed from parallel spins. With the two compared states relaxed and with the full k-points, this state lies 55 meV per Cr or Ir atom below the state that parallel spins led to. The list leaves out further states, from +28 up.", "Spin–orbit coupling takes the ground state's density of states at the Fermi level from 0.14 to 0.17 per eV per atom.", "The spins' common axis was held where it started, and another may be lower in energy.", "With spin–orbit coupling, Ir's spin density can point many ways within each atom, and r²SCAN has no unique form for that. The run with it takes the locally collinear form, which follows the spin's direction at each point. The gap and Ir's spin can depend strongly on that choice, and on the code. The projected form, which is the DFT code's default and takes only the spin along one axis, tends to give narrower gaps, and the multicollinear form wider ones. None is known to be the most accurate.", "The integral of the spin density's size, whatever its direction, is 4.22 μB per formula unit with the coupling and 4.37 without it."]}}